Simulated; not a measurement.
{"title": "Selective deposition: binding and first reactions of WCl₅ [tungsten pentachloride] on bare W(110)", "notation": "A star marks what is bound to the surface.", "series": [{"series": "Selective deposition: WCl₅ [tungsten pentachloride] on each surface", "what_changes": "the surface"}, {"series": "Selective deposition: each precursor on bare W(110)", "what_changes": "the precursor"}], "method": {"slab": "The slab was cut from the bulk crystal, with 4 atomic layers. The lowest 2 are held at the bulk's places. For this record DFT relaxed all but the 32 held atoms of the slab's 64 (W₆₄), in a periodic cell of 10.95 by 10.95 Å at 109° (1.13 nm²) that is 25 Å high.", "dft": "Plane-wave PAW DFT, with a cutoff of 510 eV (around which the plane waves fade out), a 3×3 mesh of k-points centred on Γ, Gaussian smearing of 0.2 eV and a dipole correction. Each gas is one molecule in a box, at the same cutoff. Structures were converged on r²SCAN+rVV10's own forces, to 0.03 eV/Å unless a doubt says otherwise, by our optimiser, in which a learned potential only chooses the next point. Each energy is then a single point with a search for lower electronic states, magnetic ones included. The values in optB88-vdW, rev-vdW-DF2 and RPBE are such single points on r²SCAN+rVV10's structures, and not those methods' own minima or saddles. RPBE has no dispersion term, so can put a state that dispersion binds, as it does a large adsorbed molecule, far too high.", "search_for_poses": "Poses of the whole molecule were proposed by the learned potential PET-MAD-S 1.6.0 and another learned potential, from 208 starts and by brief heating. DFT relaxed 6 of the lowest. The bound state is the lowest that stayed whole, of those and of the reactions' own starts, and a lower one may exist.", "search_for_reactions": "The sorts of reaction were chosen by rule, from the molecule's groups and the face's sites. Each was searched with the potential PET-MAD (PET-MAD-S 1.6, learned from r²SCAN without spin), with D3(BJ) added, from many docked starts at a few sites of each kind and from the lowest poses, by climbing from half-made bonds and by driving them. DFT followed the likeliest paths of the likeliest sorts, going by their tops and by how firmly their products are held. A product is its own path's, and a lower one may lie at another site. No barrier was searched for between the gas, the bound state and a path's own start. A lower path, or another reaction altogether, may exist.", "warnings": "The optimiser's points go through the program's interface for dynamics, which can warn of a trajectory's energy whenever the search jumps to an unrelated structure. A real change of electronic state at a given structure shows against its single point, and is then listed as a doubt.", "states": "All of these are r²SCAN+rVV10's, unless a key names another method. An atom's number is its place in the cell, and a bonded neighbour is any atom within about 1.3 times the sum of the covalent radii, which at a saddle can be a mere contact. Energies count from the surface before the step, with any arriving gas far away. An imaginary wavenumber is from DFT's curvature along a direction that the optimiser's model gave, so its size is a lower limit. Atoms' moments are Hirshfeld's. Where a molecule has no bound empty level, its LUMO is a state of its box. A d band's centre is taken from 10 eV below the Fermi level to 5 eV above. The dipole is the whole cell's, and is positive where its positive end is on top. Positions are those of the molecule and the atoms that hold it, with the vacuum along +z."}, "known_errors": ["This method's transition states missed our check against measurements: r²SCAN+rVV10 put 18 of 19, mostly of small molecules on silicon and metals, lower against the gas than experiments do, and was off by 0.38 eV on average (76% of their mean size, or 3.7 decades in a rate at 250 °C), and rev-vdW-DF2 by 0.30 eV (59%). A second check judged r²SCAN+rVV10's mean errors by pass marks that we fixed beforehand. Its measurements are mostly of small molecules, and its desorptions mostly of weakly bound ones, near 200 K. The 55 free-energy barriers to desorption from metals were 22% off, mostly too high, which passes, but is no better than guessing one value for all (rev-vdW-DF2 was 30% off, mostly too low, and misses). Without Au and Ag r²SCAN+rVV10's error is 32%, which would miss. The 31 on bare oxides and graphite were 18% off, which passes (rev-vdW-DF2 was 29% off, and misses). The 20 prefactors of desorption were 1.5 decades off, mostly too high, which only just passes, but is no better than guessing one value for all. The 16 free-energy barriers to a first reaction on metals were 26% off, mostly too low, which misses (rev-vdW-DF2 was 26% off, mostly too low, and misses). The 14 free-energy barriers to a layer's decomposition on metals were 51% off, mostly too high, which misses, and is no better than guessing one value for all (rev-vdW-DF2 was 50% off, and misses). The worst was four times too high, in a perfect layer that left its fragments no free site, and 3 more layers gave no value. The 10 chances that a precursor reacts at a collision were 4.2 decades off, too high in 8, which misses, and is no better than guessing one value for all (rev-vdW-DF2 was 4.0 decades off, too high in 8, and misses). About half of those references are our estimates from the dose that saturates a face, whereas the calculation is for its best site. The 12 chances that H₂ or CH₄ reacts at a collision with a metal were 1.6 decades off, too high in 12, which passes (rev-vdW-DF2 was 1.0 decades off, too high in 10, and passes). The 43 full layers' densities were 27% off, which misses. On metals the outcome was right for 42 of 43 molecules that react on heating, and 18 of 27 that leave whole, which misses. Another 5 of its slowest cases hadn't ended. No rate was checked for a precursor of Mo, Ru or Hf, on a native oxide, or for any precursor on a layer.", "In r²SCAN+rVV10, 39 bound states moved by 0.02 eV on average (1% of the binding), and by 0.2 eV at most. The tops of 34 fastest reactions moved by 0.11 eV (11% of the barrier): four were lower by 0.1 to 0.5 eV, and three were higher, the worst by 0.8 and 1.2 eV. Once a slower reaction's top fell by 0.5 eV, which made it the fastest. Both searches share their potentials and their rules for sites, so they can miss the same path.", "Outside the rates, energies are electronic ones, extrapolated to no smearing, with no zero-point, thermal or entropy terms and no spin–orbit coupling. They hold for this slab and coverage, and the slab's size wasn't varied for this case.", "The face is one ideal slab, without steps, defects or impurities other than any that its description names, and it carries one such molecule in each cell.", "These are calculated steps on ideal slabs, and no forecast of whether or where a film grows, even where the methods agree. A rule that we built on such steps called 22 of 50 published cases of selective deposition rightly (44%), where always saying “no selectivity” gets 25."], "doubts": ["Some of these results are doubtful; see the notes after them."], "binding": {"value": {"quantity": "adsorption energy, which is negative where it binds. With its sign turned it's the barrier to desorption, if none lies in the way of adsorption", "eV": {"r²SCAN+rVV10": -6.14, "optB88-vdW": -5.49, "rev-vdW-DF2": -5.65, "RPBE": -3.55}, "agreement": "The slab's 3 methods with dispersion agree on the sign, and span 0.65 eV, or 11% of r²SCAN+rVV10's value. RPBE, without dispersion, has the same sign as r²SCAN+rVV10."}, "relaxed_poses_above_the_lowest_in_r²SCAN+rVV10_eV": "0.00 (it reacted), 0.15 (it reacted), 0.21 (it reacted), 0.52 (it reacted), 0.86, 1.15. These are the relaxations' own energies, before any search for a lower magnetic state.", "held_by": "4 bonds between its W and the face's W and 6 bonds between its Cl and the face's W", "shortest_distances_Å": {"its W to the face's W": 2.71, "its Cl to the face's W": 2.43}, "its_most_stretched_bond": "W–Cl, by 15%", "states": {"the surface alone": {"bonded_neighbours_Å": {"W52": "10 W at 2.68 to 3.16", "W63": "10 W at 2.68 to 3.16"}, "bader_charges_e": {"W52": -0.06, "W63": -0.06}, "work_function_eV": 4.99, "d_band_centres_from_the_fermi_level_eV": {"W52": -0.2, "W63": -0.2}, "dipole_e_Å": 0.06}, "the free molecule": {"bonded_neighbours_Å": {"W65": "Cl70 2.23, Cl69 2.23, Cl67 2.24, Cl68 2.31, Cl66 2.31"}, "bader_charges_e": {"W65": 2.25}, "moments_muB": {"molecule": 1.0, "W65": 0.74}, "homo_lumo_gap_eV": {"r²SCAN+rVV10": 0.53}}, "the bound molecule": {"bonded_neighbours_Å": {"W52": "Cl70 2.51, 11 W at 2.70 to 3.25", "W63": "Cl67 2.51, 11 W at 2.70 to 3.25", "W65": "Cl69 2.38, Cl68 2.45, Cl66 2.47, Cl70 2.56, Cl67 2.57, W63 2.71, W52 2.72, W64 2.89, W51 3.18"}, "bader_charges_e": {"W52": 0.17, "W63": 0.17, "W65": 1.23, "sum over the atoms from the gas": -1.65}, "moments_muB": {"cell": 0.61, "W52": -0.03, "W63": -0.03, "W65": 0.6}, "work_function_eV": 5.52, "dipole_e_Å": -0.28}}, "vibrations": {"method": "r²SCAN+rVV10, harmonic, with imaginary wavenumbers written as negative", "moving_atoms": "Cl5W", "zero_point_energy_less_the_reactants_eV": 0.02, "wavenumbers_per_cm": [330, 291, 281, 245, 243, 223, 221, 175, 165, 138, 137, 129, 114, 91, 86, 82, 51, -14]}, "positions_Å": "W49 3.65 5.18 12.68; W51 5.41 0.04 12.82; W52 4.59 2.62 12.66; W59 -0.02 0.00 12.68; W63 2.72 -0.04 12.66; W64 1.83 2.58 12.64; W65 3.39 1.46 14.81; Cl66 5.38 0.07 15.25; Cl67 1.56 -0.35 14.87; Cl68 1.40 2.87 15.03; Cl69 3.31 1.49 17.18; Cl70 4.49 3.77 14.89"}, "reactions": [{"sort": "scission of its W–Cl bond", "equation": "WCl₅ → WCl₄* + Cl*", "reacting_bonds": {"where_the_path's_search_began": "with the molecule's W brought to a W atom bonded to ten W, and its Cl to a W atom bonded to ten W", "bonds_to_break": ["W65–Cl67"], "pairs_that_the_search_drew_together": ["W65–W52", "Cl67–W53"]}, "outcome": "No barrier was found along this path. DFT followed it downhill to the reacted state. It starts 0.64 eV below the reactants apart, with the gas's nearest atom 3.9 Å from one of the surface's.", "doubts": ["Some of these results are doubtful; see the notes after them."], "values": [{"quantity": "reaction energy with all the products on the surface, from the reactants apart", "eV": {"r²SCAN+rVV10": -6.26, "optB88-vdW": -5.53, "rev-vdW-DF2": -5.73, "RPBE": -3.58}, "agreement": "The slab's 3 methods with dispersion agree on the sign, and span 0.73 eV, or 12% of r²SCAN+rVV10's value. RPBE, without dispersion, has the same sign as r²SCAN+rVV10."}], "states": [{"state": "the path's start", "is": "no minimum, but the point from which DFT's free relaxation began, as the potential's search placed it", "energy_eV": -0.64, "lengths_Å": {"W65–Cl67": 2.34, "W65–W52": 5.04, "Cl67–W53": 5.62}}, {"state": "the path's end", "is": "a minimum", "energy_eV": -6.26, "lengths_Å": {"W65–Cl67": 3.47, "W65–W52": 2.73, "Cl67–W53": 4.0}, "bonded_neighbours_Å": {"W52": "Cl67 2.52, 11 W at 2.70 to 3.18", "W53": "Cl66 2.65, 10 W at 2.71 to 3.18", "W65": "Cl70 2.33, Cl68 2.46, Cl69 2.57, Cl66 2.57, W64 2.69, W49 2.69, W52 2.73, W61 3.19", "Cl67": "W52 2.52, W56 2.53, W51 2.53"}, "bader_charges_e": {"W52": 0.24, "W53": 0.11, "W65": 1.06, "Cl67": -0.62, "sum over the atoms from the gas": -1.9}, "moments_muB": {"cell": 0.43, "W52": -0.04, "W53": -0.01, "W65": 0.42, "Cl67": 0.0}, "work_function_eV": 5.14, "dipole_e_Å": -0.03, "other_bonds_since_the_reactants": "W49–W65, W49–Cl66, W51–Cl67, W52–Cl67, W53–Cl66, W56–Cl67, W61–W65, W61–Cl68 and 3 more formed"}], "positions_Å": {"the path's end": "W49 3.67 5.23 12.64; W51 5.48 0.00 12.67; W52 4.50 2.62 12.67; W53 6.41 5.16 12.69; W56 7.30 2.58 12.67; W61 0.96 5.13 12.81; W63 2.75 -0.02 12.69; W64 1.77 2.53 12.64; W65 3.04 3.65 14.73; Cl66 4.92 5.40 14.86; Cl67 5.87 1.66 14.54; Cl68 1.09 5.03 15.28; Cl69 2.02 1.30 14.86; Cl70 3.76 3.14 16.89"}, "notes_on_the_results": {"doubts": ["The program warned of the electronic state or energy of the path's start (density in vacuum)."]}}], "rates": {"about": "Rates are by transition-state theory, from each named method's energies on r²SCAN+rVV10's structures, with a value for each temperature. The spread is the range of the methods' logarithms. rev-vdW-DF2 and optB88-vdW are close kin, so their agreement shows little. Gases are ideal, with their translation, rigid rotation, symmetry number and spin. Calculated vibrations are r²SCAN+rVV10's harmonic ones, of the whole molecule and of the surface's light atoms that it engages. A small imaginary one counts as real, and any under 50 cm⁻¹ is raised to that. Every site is taken to cover 0.2 nm², to match the calculated one, to ignore its neighbours and to trap each molecule that strikes it while it's empty. Desorption follows from that by detailed balance. “At once” marks a constant over kT/h, about 10¹³ s⁻¹, where this theory fails and no spread is given. A reaction's rate is how fast an unreacted site is converted for good, if that were its only reaction. A product can fall back until its by-product leaves, or until a further step uses it up, which is assumed to take a second. Only the time that a site spends unreacted is counted, so a rate can exceed that step's. A reaction with no barrier, whose product lies below the bound molecule, is taken straight from the gas, with no wait as that molecule, so its rate is an upper limit. The rate includes the wait for a molecule, so it can't exceed the collisions, and methods that all reach that limit may still differ on the barrier. Tunnelling, other conformers and a weakly bound molecule's free gliding are left out, so the spread isn't the whole error. These are single steps on an ideal face, and not rates of growth.", "celsius": [150, 250, 350, 450], "gas_pressure_Pa": 10, "log10_collisions_with_a_site_per_second": [4.1, 4.1, 4.0, 4.0], "the_whole_molecule": {"vibrations": "calculated", "entropy_of_adsorption_J_per_mol_K_at_250_C_and_1_bar": -201, "desorption": {"log10_prefactor_per_second_at_250_C": 18.4, "arrhenius_activation_energy_eV_at_250_C": {"r²SCAN+rVV10": 6.03, "rev-vdW-DF2": 5.55, "optB88-vdW": 5.38}, "log10_rate_constant_per_second": {"r²SCAN+rVV10": [-53.5, -39.7, -30.4, -23.7], "rev-vdW-DF2": [-47.7, -35.1, -26.5, -20.3], "optB88-vdW": [-45.8, -33.5, -25.2, -19.2], "spread": [7.7, 6.2, 5.2, 4.5]}}, "log10_share_of_sites_taken_if_it_did_not_react": {"r²SCAN+rVV10": [0.0, 0.0, 0.0, 0.0], "rev-vdW-DF2": [0.0, 0.0, 0.0, 0.0], "optB88-vdW": [0.0, 0.0, 0.0, 0.0], "spread": [0.0, 0.0, 0.0, 0.0]}}, "reactions": [{"equation": "WCl₅ → WCl₄* + Cl*", "note": "No barrier was found on the path to its product, so its rate is an upper limit.", "vibrations": "calculated", "log10_chance_that_a_colliding_molecule_reacts_before_it_leaves": {"r²SCAN+rVV10": [0.0, 0.0, 0.0, 0.0], "rev-vdW-DF2": [0.0, 0.0, 0.0, 0.0], "optB88-vdW": [0.0, 0.0, 0.0, 0.0], "spread": [0.0, 0.0, 0.0, 0.0]}, "log10_rate_per_site_per_second": {"r²SCAN+rVV10": [4.1, 4.1, 4.0, 4.0], "rev-vdW-DF2": [4.1, 4.1, 4.0, 4.0], "optB88-vdW": [4.1, 4.1, 4.0, 4.0], "spread": [0.0, 0.0, 0.0, 0.0]}}]}, "notes_on_the_results": {"doubts": ["The search for poses also met a reacted state (WCl₅ → WCl₃* + Cl* + Cl*) at about -7.0 eV in r²SCAN+rVV10, below the bound molecule and every product on the surface that is given. No path to it is given, so the molecule may be held more firmly than these values and rates suggest."]}, "run_times": ["placing of the adsorbate's starts, by geometry alone: 2 s on 4 vCPUs (Intel Xeon).", "relaxations with a learned potential, and not DFT, 2 runs (70 atoms): 1 to 28 s each on one shared H100.", "anneals by molecular dynamics, and relaxations with a learned potential, and not DFT, 2 runs (70 atoms): 21 to 31 s each on one shared H100.", "search for poses with the learned potential PET-MAD-S 1.6.0 and D3 (70 atoms): 340 s on 16 vCPUs (Intel Xeon).", "r²SCAN+rVV10 relaxation, with the learned potential PET-MAD choosing the steps (64 atoms): 85 s on 16 vCPUs (AMD EPYC).", "r²SCAN+rVV10 single point, with a search for lower electronic states (64 atoms): 524 s on 16 vCPUs (AMD EPYC).", "r²SCAN+rVV10 relaxation of a molecule in the DFT code, with the learned potential PET-MAD choosing the steps (6 atoms): 146 s on 8 vCPUs (AMD EPYC).", "r²SCAN+rVV10 single point of a molecule in the DFT code, with a search for lower electronic states (6 atoms): 61 s on 8 vCPUs (AMD EPYC).", "r²SCAN+rVV10 relaxation, with the learned potential PET-MAD choosing the steps, 6 runs (70 atoms): 575 to 3,831 s each on 32 vCPUs (AMD EPYC, Intel Xeon).", "r²SCAN+rVV10 single point, with a search for lower electronic states, 3 runs (70 atoms): 452 to 732 s each on 32 vCPUs (AMD EPYC, Intel Xeon).", "search for the step's paths with the learned potential PET-MAD and D3(BJ) (70 atoms): 1,147 s on 32 vCPUs (Intel Xeon).", "r²SCAN+rVV10 search for saddles and their ends in the DFT code, with the learned potential PET-MAD choosing the steps (70 atoms): 4,489 s on 32 vCPUs (AMD EPYC).", "rev-vdW-DF2 single point of a molecule in the DFT code, with a search for lower electronic states (6 atoms): 58 s on 8 vCPUs (AMD EPYC).", "optB88-vdW single point of a molecule in the DFT code, with a search for lower electronic states (6 atoms): 58 s on 8 vCPUs (AMD EPYC).", "RPBE single point of a molecule in the DFT code, with a search for lower electronic states (6 atoms): 73 s on 8 vCPUs (Intel Xeon).", "rev-vdW-DF2 single point, with a search for lower electronic states (64 atoms): 237 s on 16 vCPUs (AMD EPYC).", "optB88-vdW single point, with a search for lower electronic states (64 atoms): 236 s on 16 vCPUs (AMD EPYC).", "RPBE single point, with a search for lower electronic states (64 atoms): 229 s on 16 vCPUs (AMD EPYC).", "rev-vdW-DF2 single point, with a search for lower electronic states, 2 runs (70 atoms): 139 to 758 s each on 32 vCPUs (AMD EPYC, Intel Xeon).", "optB88-vdW single point, with a search for lower electronic states, 2 runs (70 atoms): 204 to 406 s each on 32 vCPUs (AMD EPYC, Intel Xeon).", "RPBE single point, with a search for lower electronic states, 2 runs (70 atoms): 284 to 402 s each on 32 vCPUs (Intel Xeon).", "r²SCAN+rVV10 force constants by finite differences in the DFT code, 4 runs (70 atoms): 856 to 2,990 s each on 32 vCPUs (AMD EPYC, Intel Xeon).", "r²SCAN+rVV10 force constants by finite differences in the DFT code (6 atoms): 308 s on 8 vCPUs (AMD EPYC)."]}